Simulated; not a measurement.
{"material": "amorphous Si₇₆B₂₄ oxide", "family": "silicate glasses and oxynitrides", "design": {"base": "Si", "second": "B", "second_percent": 24, "third": null, "third_percent": 0, "fourth": null, "fourth_percent": 0, "nitrogen": 0}, "nominal_atomic_percent": {"B": 8.33, "O": 65.28, "Si": 26.39}, "method": "One cell of this glass, which learned potentials quenched from the melt and DFT then relaxed. One cell's values scatter about the glass's. Springs kept the hot anions from pairing. So fast a quench leaves more disorder than a real glass has, and the composition may really crystallise or unmix. VASP then calculated the cells in r²SCAN+rVV10 at one k-point, without spin. A cell counts as relaxed if no force is over 0.15 eV/Å. A learned potential proposes how the ions follow a strain or a field, and directions in which it slides are pinned. That can leave one cell's modulus a fifth too high. The moduli are Voigt's averages, an upper bound. Neighbours are counted within 1.32 times the cation's usual distance to its three nearest anions, and their means are over the cations. The mean bond length averages each kind of bond's median. The formation energy is from the elements' crystals and molecules, whose runs had their own cutoff and k-meshes, with no correction. The electrons' responses are plain r²SCAN's. The spectrum is of independent electrons on a finer mesh, with the empty bands raised by HSE06's shift. Tauc's line is fitted where α is 30,000 to 200,000 per cm, and no gap is given where it ends well below the cells' lowest transitions. The index is at 633 nm, from ε∞ in a finite field, with that spectrum's dispersion.", "check_against_measurements": {"summary": "Against measurements on dense films and bulk glasses of oxides and oxynitrides, this method's mean error, and its root-mean-square error in a change, were: density 1% low and 5% (45 cases); Young's modulus 18% low and 21% (29 cases); index 1% high and 3% (34 cases); dielectric constant κ 3% low and 37% (76 cases); Tauc gap 13% low and 23% (31 cases, and 1 with no value). Over amorphous materials of all sorts, they were 1% high and 2% for 50 bond lengths, and 1% high and 13% for 53 coordination numbers. No formation energy or thermal conductivity was compared.", "properties": {"density": {"bar": "met", "least_change_taken_as_resolved": "12%"}, "Young's modulus": {"bar": "missed, with an error in a change of 21% (23% among films), against a bar of 11% and 64% for predicting no change", "least_change_taken_as_resolved": "26%"}, "refractive index": {"bar": "missed, with an error in a change of 4.1% among films, against a bar of 3.5% and 19% for predicting no change", "least_change_taken_as_resolved": "7%"}, "dielectric constant κ": {"bar": "missed, with an error in a change of 37% (45% among films), against a bar of 15% and 90% for predicting no change", "least_change_taken_as_resolved": "45%"}, "Tauc gap": {"bar": "missed, with an error in a change of 23%, against a bar of 9% and 39% for predicting no change", "least_change_taken_as_resolved": "26%"}, "mean bond length": {"bar": "missed, with an error in a change of 2.7% among films, against a bar of 2% and 22% for predicting no change", "least_change_taken_as_resolved": "4%"}, "mean coordination number": {"bar": "missed, with an error in a change of 13% (15% among films), against a bar of 10% and 69% for predicting no change", "least_change_taken_as_resolved": "17%"}}}, "atoms_in_the_cell": {"B": 8, "O": 64, "Si": 26}, "density_g_per_cm3": 1.994, "youngs_modulus_gpa": 38.598, "mean_coordination": 3.735, "mean_bond_length_angstrom": 1.575, "formation_energy_ev_per_atom": -2.838, "static_dielectric_constant": 3.384, "refractive_index": 1.43, "tauc_gap_ev": 8.258, "bulk_modulus_gpa": 22.243, "shear_modulus_gpa": 15.939, "electronic_dielectric_constant": 2.025, "hse06_gap_between_levels_at_gamma_ev": 7.272, "failures": [], "structure_from_the_learned_potential": {"cubic_cell_side_angstrom": 11.499, "positions_angstrom": {"B": [[8.303, 1.91, 1.311], [9.201, 3.945, 5.194], [1.039, 2.05, 3.062], [7.143, 11.446, 0.054], [10.816, 9.802, 3.179], [4.932, 2.524, 3.945], [10.026, 9.964, 7.31], [4.375, 9.007, 3.736]], "O": [[11.113, 0.749, 0.823], [0.289, 10.085, 2.304], [5.586, 9.92, 9.074], [3.654, 10.385, 7.136], [10.203, 3.143, 4.764], [4.734, 2.524, 10.77], [0.148, 2.802, 2.352], [2.225, 8.277, 6.879], [9.646, 10.539, 3.418], [7.901, 6.022, 11.341], [1.737, 10.842, 0.312], [11.354, 1.165, 6.051], [7.5, 4.934, 2.22], [11.129, 10.673, 7.648], [3.36, 9.143, 4.642], [0.465, 3.641, 6.584], [6.005, 6.99, 5.32], [7.505, 2.277, 2.357], [1.604, 8.257, 11.343], [6.538, 1.273, 9.149], [6.076, 7.006, 1.584], [1.537, 5.887, 7.245], [1.528, 5.562, 11.211], [0.306, 3.123, 11.314], [9.532, 9.126, 8.259], [4.283, 1.557, 4.295], [9.467, 10.07, 6.078], [8.054, 0.782, 0.595], [7.998, 3.888, 4.547], [10.392, 5.227, 11.05], [5.638, 3.566, 3.568], [9.339, 4.804, 6.265], [5.662, 9.283, 4.138], [10.791, 8.714, 4.056], [11.299, 9.729, 10.27], [9.38, 2.69, 0.976], [5.168, 7.472, 7.746], [8.047, 3.172, 7.707], [5.61, 4.776, 0.396], [1.441, 10.539, 5.724], [6.751, 9.152, 6.682], [5.347, 3.007, 7.709], [3.708, 6.904, 0.372], [6.978, 5.567, 7.28], [3.962, 0.544, 9.333], [5.319, 8.91, 0.028], [2.72, 3.586, 7.844], [7.054, 8.151, 9.421], [4.43, 4.773, 9.428], [2.334, 9.985, 9.421], [1.578, 0.893, 2.549], [4.436, 5.231, 6.728], [9.719, 7.598, 10.323], [7.554, 10.232, 11.074], [6.791, 3.772, 9.814], [2.655, 7.044, 9.315], [0.237, 7.745, 8.586], [0.486, 4.374, 9.089], [1.799, 0.554, 7.853], [8.999, 5.473, 8.871], [1.284, 2.462, 4.338], [5.797, 0.246, 11.392], [8.09, 8.491, 4.525], [4.125, 8.583, 2.449]], "Si": [[1.371, 9.722, 10.7], [6.811, 5.703, 0.983], [8.365, 4.793, 7.56], [5.347, 4.002, 10.529], [0.699, 0.023, 6.784], [10.963, 2.353, 0.949], [7.232, 3.662, 3.157], [0.812, 11.396, 1.509], [6.15, 8.699, 8.122], [2.393, 6.912, 10.921], [0.097, 2.63, 5.424], [1.305, 4.37, 7.709], [5.221, 1.1, 10.141], [3.0, 11.116, 8.454], [4.773, 7.865, 1.139], [6.614, 8.499, 5.175], [1.688, 7.289, 8.02], [9.197, 6.076, 10.372], [4.212, 4.149, 7.921], [0.33, 4.603, 10.671], [6.732, 2.757, 8.534], [9.397, 9.415, 4.62], [6.394, 9.308, 10.404], [10.581, 8.571, 9.384], [5.644, 6.29, 6.739], [2.713, 9.575, 6.056]]}}, "structure_relaxed_by_dft": {"cubic_cell_side_angstrom": 11.53, "positions_angstrom": {"B": [[8.304, 1.901, 1.313], [9.234, 3.976, 5.234], [0.963, 2.057, 3.035], [7.124, 11.459, 0.048], [10.824, 9.844, 3.145], [4.907, 2.864, 4.365], [10.079, 9.972, 7.314], [4.374, 8.967, 3.751]], "O": [[11.123, 0.754, 0.754], [0.248, 10.137, 2.255], [5.585, 9.915, 9.09], [3.664, 10.37, 7.12], [10.218, 3.142, 4.824], [4.752, 2.529, 10.738], [0.026, 2.772, 2.345], [2.191, 8.282, 6.891], [9.658, 10.593, 3.423], [7.932, 6.026, 11.375], [1.737, 10.883, 0.28], [11.399, 1.141, 6.033], [7.519, 4.912, 2.211], [11.199, 10.666, 7.632], [3.349, 9.091, 4.649], [0.502, 3.602, 6.61], [6.055, 6.98, 5.336], [7.594, 2.278, 2.423], [1.653, 8.295, 11.346], [6.583, 1.267, 9.166], [6.097, 6.994, 1.573], [1.542, 5.876, 7.266], [1.533, 5.589, 11.215], [0.307, 3.151, 11.356], [9.579, 9.148, 8.276], [4.178, 2.206, 5.084], [9.513, 10.071, 6.081], [7.996, 0.764, 0.64], [8.033, 3.939, 4.575], [10.433, 5.254, 11.066], [5.679, 3.584, 3.593], [9.379, 4.842, 6.302], [5.648, 9.27, 4.181], [10.799, 8.745, 4.02], [11.35, 9.743, 10.28], [9.356, 2.673, 0.876], [5.175, 7.474, 7.75], [8.1, 3.189, 7.737], [5.638, 4.764, 0.379], [1.457, 10.546, 5.699], [6.78, 9.141, 6.704], [5.401, 3.019, 7.743], [3.728, 6.895, 0.352], [7.008, 5.578, 7.319], [3.994, 0.541, 9.289], [5.327, 8.907, 0.028], [2.75, 3.594, 7.889], [7.064, 8.145, 9.446], [4.487, 4.803, 9.422], [2.352, 10.021, 9.417], [1.535, 0.916, 2.503], [4.474, 5.22, 6.72], [9.741, 7.628, 10.358], [7.545, 10.243, 11.1], [6.84, 3.766, 9.845], [2.673, 7.058, 9.32], [0.235, 7.729, 8.629], [0.494, 4.365, 9.108], [1.824, 0.54, 7.825], [9.032, 5.504, 8.903], [1.237, 2.476, 4.302], [5.781, 0.227, 11.374], [8.104, 8.535, 4.514], [4.153, 8.552, 2.456]], "Si": [[1.395, 9.754, 10.698], [6.837, 5.689, 0.976], [8.404, 4.814, 7.596], [5.381, 4.01, 10.529], [0.72, 0.003, 6.764], [10.941, 2.357, 0.9], [7.272, 3.667, 3.191], [0.787, 11.44, 1.456], [6.162, 8.694, 8.143], [2.414, 6.929, 10.929], [0.096, 2.622, 5.436], [1.327, 4.354, 7.733], [5.236, 1.096, 10.122], [3.023, 11.134, 8.431], [4.79, 7.849, 1.132], [6.639, 8.5, 5.192], [1.682, 7.283, 8.037], [9.227, 6.099, 10.406], [4.248, 4.144, 7.924], [0.336, 4.62, 10.687], [6.786, 2.755, 8.559], [9.419, 9.452, 4.614], [6.396, 9.307, 10.426], [10.615, 8.582, 9.409], [5.676, 6.286, 6.756], [2.705, 9.559, 6.053]]}}, "run_times": ["melt and quench on the learned potential PET-MAD-S 1.6, 6 runs (98 atoms): 2,999 to 7,248 s each on 4 vCPUs (AMD EPYC, Intel Xeon).", "r²SCAN+rVV10 relaxation in VASP, 6 runs (98 atoms): 194 to 592 s each on 16 vCPUs (AMD EPYC, Intel Xeon).", "r²SCAN response to a field in VASP, 4 runs (98 atoms): 731 to 890 s each on 16 vCPUs (Intel Xeon).", "r²SCAN response to a field in VASP (again, by damped steps, as the Born charges had missed their sum rule), 2 runs (98 atoms): 1,344 to 1,503 s each on 16 vCPUs (AMD EPYC, Intel Xeon).", "r²SCAN+rVV10 force constants in VASP, 4 runs (98 atoms): 401 to 591 s each on 16 vCPUs (AMD EPYC, Intel Xeon).", "r²SCAN+rVV10 elastic constants in VASP, 6 runs (98 atoms): 582 to 1,104 s each on 16 vCPUs (AMD EPYC, Intel Xeon).", "HSE06 levels in VASP, 4 runs (98 atoms): 85 to 225 s each on 16 vCPUs (AMD EPYC).", "r²SCAN optical spectrum in VASP, 4 runs (98 atoms): 361 to 467 s each on 16 vCPUs (AMD EPYC, Intel Xeon)."]}